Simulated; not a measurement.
{"series": "Capture at the levels of W_Hf–Y_Hf in Hf₀.₅Zr₀.₅O₂ in hafnia's polar orthorhombic form, with Hf and Zr in alternate (001) planes", "what_changes": "the charge", "about": "These values are gathered from the members' own records, and the series may have further members that aren't given here. A pair of members is compared in the methods that have both. The methods disagree on it if two put it in opposite orders, each by more than any stated margin, and it's otherwise too close to tell if one is within that margin. Signs are counted likewise. A percentage is null where the mean size is within the margin. Agreement between methods doesn't show that they're right.", "quantities": [{"quantity": "the level above the valence band, in eV", "methods_and_checks": ["DFT, in supercells of 120 to 224 sites, with the screened hybrid HSE06, r²SCAN with 1/ε∞ of exact exchange (DD-r²SCAN), the middle-range hybrid HISS and plain r²SCAN. Each has its own band edges and its own curves, along the line between the two charges' minima. A small v is a vacancy. HSE06's levels passed their lab check, missing 55 measured ones, mostly in Si, Ge and GaN, by 0.13 eV on average (10% of the gap), while HISS's and r²SCAN's failed it. HSE06's differences within a host missed by 0.14 eV, nearly their own mean size, its only three in oxides were about 0.4 eV too shallow, and no gate oxide or silicon nitride was checked."], "members": [{"member": "(+1/0)", "HSE06": 3.26, "DD-r²SCAN": 3.53, "HISS": 3.61, "r²SCAN": 2.63}, {"member": "(-1/-2)", "note": "Its own record has further notes.", "HSE06": 4.83, "DD-r²SCAN": 5.17, "HISS": 5.46, "r²SCAN": 4.11}, {"member": "(-2/-3)", "note": "-3 is never the stable charge. Its own record has further notes.", "HSE06": 5.19, "DD-r²SCAN": 5.65, "HISS": 6.09, "r²SCAN": 4.26}], "agreement": {"margin": 0.03, "all methods": {"on_each_member's_sign": {"disagree": 0}, "on_each_pair's_order": {"disagree": 0}}, "DD-r²SCAN against HSE06": {"on_each_member's_sign": {"disagree": 0}, "on_each_pair's_order": {"disagree": 0}, "mean_difference": 0.357, "mean_absolute_difference_as_percent_of_the_mean_size": 8.1, "mean_absolute_difference_in_changes_between_members_as_percent_of_their_mean_size": 9.8}, "HISS against HSE06": {"on_each_member's_sign": {"disagree": 0}, "on_each_pair's_order": {"disagree": 0}, "mean_difference": 0.627, "mean_absolute_difference_as_percent_of_the_mean_size": 14.2, "mean_absolute_difference_in_changes_between_members_as_percent_of_their_mean_size": 28.5}, "r²SCAN against HSE06": {"on_each_member's_sign": {"disagree": 0}, "on_each_pair's_order": {"disagree": 0}, "mean_difference": -0.76, "mean_absolute_difference_as_percent_of_the_mean_size": 17.2, "mean_absolute_difference_in_changes_between_members_as_percent_of_their_mean_size": 15.5}}}, {"quantity": "the mean of the two charges' relaxation energies, in eV", "methods_and_checks": ["DFT, in supercells of 120 to 224 sites, with the screened hybrid HSE06, r²SCAN with 1/ε∞ of exact exchange (DD-r²SCAN), the middle-range hybrid HISS and plain r²SCAN. Each has its own band edges and its own curves, along the line between the two charges' minima. A small v is a vacancy. These missed their lab check: 20 in HSE06, mostly in GaN, were too large by 0.17 eV on average (53% of their mean), as an offset and not a factor, though changes within a host were good to 28%."], "members": [{"member": "(+1/0)", "HSE06": 0.96, "DD-r²SCAN": 0.99, "HISS": 1.05, "r²SCAN": 0.86}, {"member": "(-1/-2)", "note": "Its own record has further notes. HSE06's, DD-r²SCAN's and r²SCAN's rest on an extended curve.", "HSE06": 1.32, "DD-r²SCAN": 1.38, "HISS": 1.43, "r²SCAN": 1.19}, {"member": "(-2/-3)", "note": "-3 is never the stable charge. Its own record has further notes. HSE06's, DD-r²SCAN's, HISS's and r²SCAN's rest on an extended curve.", "HSE06": 1.22, "DD-r²SCAN": 1.24, "HISS": 1.22, "r²SCAN": 1.22}], "agreement": {"margin": 0.03, "all methods": {"on_each_member's_sign": {"disagree": 0}, "on_each_pair's_order": {"disagree": 0}}, "DD-r²SCAN against HSE06": {"on_each_member's_sign": {"disagree": 0}, "on_each_pair's_order": {"disagree": 0}, "mean_difference": 0.0367, "mean_absolute_difference_as_percent_of_the_mean_size": 3.1, "mean_absolute_difference_in_changes_between_members_as_percent_of_their_mean_size": 11.1}, "HISS against HSE06": {"on_each_member's_sign": {"disagree": 0}, "on_each_pair's_order": {"disagree": 0}, "mean_difference": 0.0667, "mean_absolute_difference_as_percent_of_the_mean_size": 5.7, "mean_absolute_difference_in_changes_between_members_as_percent_of_their_mean_size": 30.6}, "r²SCAN against HSE06": {"on_each_member's_sign": {"disagree": 0}, "on_each_pair's_order": {"disagree": 0}, "mean_difference": -0.0767, "mean_absolute_difference_as_percent_of_the_mean_size": 6.6, "mean_absolute_difference_in_changes_between_members_as_percent_of_their_mean_size": 36.1}}}, {"quantity": "the classical barrier to capturing an electron, in eV, where the level is in the gap and the curves give one under 2.5", "methods_and_checks": ["DFT, in supercells of 120 to 224 sites, with the screened hybrid HSE06, r²SCAN with 1/ε∞ of exact exchange (DD-r²SCAN), the middle-range hybrid HISS and plain r²SCAN. Each has its own band edges and its own curves, along the line between the two charges' minima. A small v is a vacancy. These missed their lab check: half of 16 in HSE06 were 0.12 to 2.3 eV where the measured activation energy is under 0.09, so a high one doesn't show that the real capture is slow."], "members": [{"member": "(+1/0)", "note": "HSE06's, DD-r²SCAN's, HISS's and r²SCAN's rest on an extended curve."}, {"member": "(-1/-2)", "note": "Its own record has further notes. HSE06's, DD-r²SCAN's, HISS's and r²SCAN's rest on an extended curve.", "HSE06": 0.07, "DD-r²SCAN": 0.01, "HISS": 0.04}, {"member": "(-2/-3)", "note": "-3 is never the stable charge. Its own record has further notes. DD-r²SCAN's and r²SCAN's rest on an extended curve.", "DD-r²SCAN": 0.05}]}]}